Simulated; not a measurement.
{"formula": "Y2Te3", "space_group": "P-1", "property": "electric field gradients and quadrupole couplings", "method": {"name": "r²SCAN+rVV10", "program": "dft", "known_error": "In our tests on 74 crystals, 83 quadrupole couplings of various elements lay typically 10% from the measured ones, and within 25% four times in five, though small ones can be far off."}, "notes": ["The gradients are for atoms at rest. Vzz is the tensor's principal value of largest size. A site's number counts its element's sites in the structure's order.", "Spin–orbit coupling is left out, which can move the gradients at and beside Te. In our tests it moved some heavy elements' by next to nothing, and Bi's in Bi₂Se₃ by over half.", "The remaining notes are on the crystal's structure and ground state.", "Without spin–orbit coupling, a narrow gap in r²SCAN+rVV10 of a compound of Sb, Te, Hg or Tl can be too wide as well as too narrow.", "With spin–orbit coupling a gap in r²SCAN+rVV10 is usually too narrow, so it needn't be nearer the real one than the gap without."], "caution": "The crystal's structure or ground state is in some doubt; see the notes after the results.", "structure": {"cell": {"a": 7.527, "b": 7.528, "c": 14.47, "alpha": 94.94, "beta": 94.99, "gamma": 120.01}, "sites": [["Y", "1a", 0, 0, 0], ["Y", "1h", 0.5, 0.5, 0.5], ["Y", "2i", 0.0817, 0.7481, 0.2449], ["Y", "2i", 0.1711, 0.8378, 0.5135], ["Y", "2i", 0.332, 0.6659, 0], ["Te", "2i", 0.0416, 0.3741, 0.126], ["Te", "2i", 0.1341, 0.1195, 0.3754], ["Te", "2i", 0.2027, 0.5269, 0.6246], ["Te", "2i", 0.2924, 0.2916, 0.8754], ["Te", "2i", 0.3757, 0.0421, 0.1245], ["Te", "2i", 0.4441, 0.7832, 0.3754]], "relaxed_in": "r²SCAN+rVV10", "starting_structure": "a guess, made by putting other elements into another crystal's structure, and relaxing or resizing it with learned potentials"}, "values": {"sites": {"Y1": {"Vzz_1e21_V_per_m2": 3.38, "asymmetry": 0.05}, "Y2": {"Vzz_1e21_V_per_m2": -1.19, "asymmetry": 0.03}, "Y3": {"Vzz_1e21_V_per_m2": -0.83, "asymmetry": 0.2}, "Y4": {"Vzz_1e21_V_per_m2": -0.83, "asymmetry": 0.02}, "Y5": {"Vzz_1e21_V_per_m2": -1.72, "asymmetry": 0.35}, "Te1": {"Vzz_1e21_V_per_m2": 3.18, "asymmetry": 0.33, "Vzz_axis": "towards a neighbouring Y"}, "Te2": {"Vzz_1e21_V_per_m2": -5.73, "asymmetry": 0.65, "Vzz_axis": "at 38° to its shortest bond (to Y)"}, "Te3": {"Vzz_1e21_V_per_m2": -5.74, "asymmetry": 0.63, "Vzz_axis": "at 38° to its shortest bond (to Y)"}, "Te4": {"Vzz_1e21_V_per_m2": 3.3, "asymmetry": 0.23, "Vzz_axis": "towards a neighbouring Y"}, "Te5": {"Vzz_1e21_V_per_m2": 3.28, "asymmetry": 0.19, "Vzz_axis": "towards a neighbouring Y"}, "Te6": {"Vzz_1e21_V_per_m2": -5.78, "asymmetry": 0.62, "Vzz_axis": "at 38° to its shortest bond (to Y)"}}}, "ground_state": {"method": "r²SCAN+rVV10", "program": "dft", "energy_above_hull_meV_per_atom": 11, "magnetic_order": "none"}, "notes_on_the_results": {"notes": ["By Löwdin's projections, Te2's p orbital along the axis of Vzz holds 1.58 electrons, and the two across it 1.54 each on average; Te3's p orbital along the axis of Vzz holds 1.58 electrons, and the two across it 1.54 each on average; Te6's p orbital along the axis of Vzz holds 1.58 electrons, and the two across it 1.54 each on average. These counts move charge from anions to cations, so they compare only between sites with like neighbours, and to about 0.03 electron. In our tests an imbalance of under 0.2 electron followed the gradient poorly.", "The remaining notes are on the crystal's structure and ground state.", "The crystal lies 11 meV per atom above another structure of this formula, one from the Materials Project in space group Fddd.", "The ground state's band edges weren't searched for again with spin–orbit coupling, so its gap with that may be too wide."]}, "run_times": {"this_property": ["r²SCAN+rVV10 single point with electric field gradients (20 atoms, 75 k-points): 42 s on 16 vCPUs (Intel Xeon).", "r²SCAN+rVV10 single point (20 atoms, 75 k-points): 34 s on 16 vCPUs (AMD EPYC).", "Together these used 20 vCPU-minutes."]}}